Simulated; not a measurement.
{"formula": "HfZn2Al5", "space_group": "C2/m", "property": "optical response and colour of a metal", "method": {"name": "r²SCAN", "program": "dft", "known_error": "In our tests on 21 metals, its reflectance near 633 nm missed the measured one by 4 percentage points in the median, but by 19 to 28 in copper, TiN and AuAl₂, and in an earlier test by 38 in VN."}, "notes": ["The spectrum is that of independent particles, without local fields or spin–orbit coupling. The free electrons' damping isn't calculated, but taken as 0.1 eV. The transitions between bands are smeared by 0.1 eV, and their lifetimes, which would smooth peaks and dips, are left out.", "A reflectance is a flat surface's at normal incidence, and the colour is that of its mirror reflection in daylight. They and ε are means over polarisations. The film is free-standing and has that mean ε, and the sunlight is AM1.5G. The sphere is far smaller than the wavelength, and a value for a range is a mean over photon energy.", "The lowest plasmon is taken as the first energy at which ε₁ rises through zero with an ε₂ under 2, or under 5 if that zero is sharp. The strongest peak of energy loss can lie far higher. Over 8 eV ε₁ often grazes zero, so the plasmon can be many eV wide, and another zero could have counted. Its energy hasn't been tested against measurement."], "values": {"unscreened_plasma_energy_of_free_electrons_eV": 5.02, "least_unscreened_plasma_energy_over_polarisations_eV": 4.65, "polarisation_of_plasmon_and_onset": "in the direction in which the crystal conducts best", "lowest_plasmon_eV": 15.83, "interband_onset_eV": null, "reflectance_percent": {"450 nm": 66, "550 nm": 66, "633 nm": 64, "650 nm": 64}, "permittivity_at_633_nm": {"ε1": -1.8, "ε2": 38}, "interband_ε2": {"0.5 eV": 51, "0.75 eV": 50, "1 eV": 56, "1.25 eV": 51, "1.5 eV": 39, "2 eV": 38, "3 eV": 24, "5 eV": 6.4}, "plasmonic_quality_−ε1/ε2_at_633_nm": 0.05, "colour_CIELAB": {"L*": 85, "a*": 0, "b*": 0, "C*": 1}, "sunlight_absorbed_by_an_opaque_piece_percent": 34, "daylight_through_a_10_nm_film_percent": 11, "width_of_hyperbolic_range_eV": 0.0, "absorption_of_a_small_sphere_in_water_um2_per_um3": {"400 to 700 nm": 8.3, "700 to 1350 nm": 3.2}, "mean_interband_ε2_from_800_to_2500_nm": 50}, "structure": {"cell": {"a": 5.71, "b": 5.489, "c": 8.647, "beta": 102.43}, "sites": [["Hf", "2a", 0, 0, 0], ["Zn", "4i", 0.2891, 0, 0.5215], ["Al", "2b", 0, 0.5, 0], ["Al", "8j", 0.1648, 0.2509, 0.7478]], "relaxed_in": "r²SCAN", "starting_structure": "a calculated one from the Alexandria database"}, "ground_state": {"method": "r²SCAN", "program": "dft", "energy_above_hull_meV_per_atom": 66, "magnetic_order": "none"}, "notes_on_the_results": {"notes": ["The free electrons' plasma energy is 5.02 eV (5.3 along b, 5.1 at 27° from a and 4.6 at 15° from c). The plasmon is given for light polarised in the direction in which the crystal conducts best. That polarisation's ε₁ first rises through zero at 1.03 eV, but with an ε₂ of 51 that is too damped to count as a plasmon. The lowest zero that is sharp, or has little loss, is the plasmon at 15.83 eV.", "Up to 8 eV, the mean ε₂ of the transitions between bands has a local peak of 56 at 1.0 eV. For light polarised in the direction in which the crystal conducts best, the ε₂ of the transitions between bands is already over 1 at 0.3 eV, the lowest energy that is looked at, so no onset is given. A clear window, in which it stays under 1 just above the plasmon, is looked for only where the plasmon lies under 5 eV.", "At 633 nm, by axis, ε is −14 + 40i at 48° from c, 1.4 + 34i along b and 7.2 + 41i at 35° from a. Depending on the polarisation, the reflectance runs from 61 to 69%, a contrast of 8 points.", "The absorption of a small sphere of it in water has no strong, clear peak between 0.5 and 5 eV, but rises to 46 μm² per μm³ by 5 eV. The sphere's plasmon needs ε₁ near −3.5 and a small ε₂.", "From 0.65 eV to 2.12 eV, ε₁ is negative for one polarisation and positive for another. But to count as hyperbolic it has to be larger in size than ε₂ in both, and no such range is 0.05 eV wide. Within that stretch it comes nearest at 1.82 eV, where ε is −11 + 44i at 48° from a and 9.4 + 39i at 35° from c."]}, "run_times": {"this_property": ["r²SCAN single point with independent-particle optics (8 atoms, 484 k-points, 80 bands, k·p interpolation between the k-points): 93 s on 4 vCPUs (AMD EPYC)."]}}